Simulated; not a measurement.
{"formula": "Ag8Se6S", "space_group": "Pm-3", "property": "refractive index and optical absorption", "method": {"name": "r²SCAN+rVV10 by independent particles, moved to HSE06's gap, without excitons, local fields, phonons or spin–orbit coupling", "program": "dft", "known_error": "In our tests on 54 crystals with direct gaps over 1.2 eV, it missed the refractive index measured below the gap by 3% on average, while Abbe numbers were about a quarter too high, and absorption near the edge was often only half the measured."}, "notes": ["The onsets share the error of HSE06's gap. In our tests on 80 compounds of Cu or Ag, HSE06 missed the measured gap by 0.35 eV on average, and was usually too narrow.", "The remaining notes are on the crystal's structure and ground state.", "r²SCAN+rVV10 puts Cu's and Ag's filled d levels too high, so such a compound's gap is typically 0.6 to 1.1 eV too narrow, and can close."], "caution": "Some of these results are doubtful; see the notes after them.", "values": {"refractive_index_at_long_wavelengths": 3.2, "electronic_permittivity": 10.2, "refractive_index_at_589_nm": 2.42, "abbe_number": null, "onset_of_direct_absorption_at_1_per_μm_eV": 0.8, "onset_above_band_gap_eV": 0.0, "onset_of_direct_absorption_at_10_per_μm_eV": 1.21, "direct_absorption_at_589_nm_per_μm": 12, "efficiency_of_an_ideal_solar_cell_0.5_μm_thick_by_direct_absorption_percent": 25.9}, "structure": {"cell": {"a": 7.115}, "sites": [["Ag", "8i", 0.2169, 0.2169, 0.2169], ["Se", "6f", 0.33, 0, 0.5], ["S", "1a", 0, 0, 0]], "relaxed_in": "r²SCAN+rVV10", "starting_structure": "a calculated one from the Alexandria database"}, "ground_state": {"method": "r²SCAN+rVV10", "program": "dft", "energy_above_hull_meV_per_atom": 92, "magnetic_order": "none"}, "notes_on_the_results": {"notes": ["Every transition is moved up by 0.61 eV, which makes the least direct gap 0.80 eV, as in HSE06. That is also its band gap.", "The transition across r²SCAN+rVV10's least direct gap, at X, is weak: its Kane energy 2|p|²/m is 0.63 eV, as a mean over polarisations. The first transition at that point whose mean Kane energy is 1 eV or more lies 2.80 eV higher.", "Up to 8 eV, the mean ε₂, smoothed by 0.1 eV, has peaks of 7.8 at 1.6 eV, 4.5 at 2.9 eV, 8.9 at 4.8 eV and 7.9 at 6.9 eV.", "Light of 589 nm lies above the direct gap, so the index there is the real part of a complex one, which we haven't tested and which can change fast with the wavelength. The index rises by 0.1684 from 656 to 486 nm, for an Abbe number of 8.5, which doesn't count, since the crystal absorbs at or near those wavelengths.", "Sunlight (AM1.5G) offers 54.2 mA/cm² above the band gap of 0.80 eV, of which a film 500 nm thick on a mirror, with no reflection at its front, absorbs 54.0. With only the radiative loss of a perfect absorber with that gap, a film's efficiency would be 25.9%. That is as uncertain as the absorption near the edge.", "The shift exceeds the gap that it corrects, so the strength of the absorption near the edge is uncertain."]}, "run_times": {"this_property": ["HSE06 single point with band energies, 2 runs (15 atoms, 54 k-points): 49 s (bands at 4 k-points) and 54 s (bands at 2 k-points) on 16 vCPUs (Intel Xeon).", "HSE06 single point (15 atoms, 54 k-points): 30 s on 16 vCPUs (Intel Xeon).", "r²SCAN+rVV10 single point with independent-particle optics (15 atoms, 5×5×5 k-mesh, 194 bands, k·p interpolation between the k-points): 86 s on 4 vCPUs (Intel Xeon).", "r²SCAN+rVV10 single point with independent-particle optics (15 atoms, 5×5×5 k-mesh, 1 k-point for the optics, 19 empty bands): 40 s on 4 vCPUs (Intel Xeon).", "Together these used 44 vCPU-minutes."]}}